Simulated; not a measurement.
{"material": "amorphous Mg₀.₆Ti₀.₄O₁.₄ on 4H-SiC", "family": "amorphous insulators on GaN and silicon carbide", "design": {"channel": "4H-SiC", "host": "Mg", "guest": "Ti", "share": 0.4, "nitrogen": 0}, "what": "one periodic stack of amorphous Mg₀.₆Ti₀.₄O₁.₄ and 4H-SiC(0001), with two interfaces", "formula": "Mg27Ti18C120H24O75Si120", "method": "Quenched from the melt with the learned potential PET-MAD, and partly relaxed in r²SCAN with the channel's inner planes held. The barriers use this stack's line-up, HSE06 edges for the channel, and dielectric-dependent PBE0 edges for the vibrating glass. The channel is two mirrored halves, whose backs are capped with hydrogen and face each other across a gap.", "check_against_measurements": {"summary": "Barriers for holes were compared with 18 photoemission values from three groups, mostly of simple oxides on GaN. A change of insulator within one group's values was 0.63 eV off, against 1.03 eV for predicting no change, but among the metal oxides alone it was hardly better than predicting no change. Barriers for electrons failed the same check (1.6 eV off, no better than no change), and oxynitrides, the interface's own dipole and the other properties are unchecked.", "properties": {"barrier for holes": {"bar": "missed, with an error in a change of 0.63 eV, where 0.5 was allowed and predicting no change gives 1.03", "least_change_taken_as_resolved": "0.65 eV"}}, "failed": {"barrier for electrons": "an error in a change of 1.63 eV, against a bar of 0.50 and 1.60 for predicting no change"}}, "known_limit": "Against 12 measured cases on GaN and SiC, ten of this method's conduction edges were within about 0.8 eV, as often high as low. MgO's was about 3 eV too low, and that of an oxide of Al and Ti 1.5 eV too high. So a change in the barrier for electrons between insulators was no better than predicting none.", "caveats": ["By our own rule, a cell is partly crystallised if its cations' strongest Bragg peak is over half a perfect crystal's. Glassy ones have 0.15 to 0.4 of it, and some lie between.", "The hybrid's gaps of these glasses can miss those of real films by about 2 eV either way. Silica's is 9.9 eV against a measured 8.9 (Afanas'ev and Stesmans, 2000), and MgO's barriers on GaN are 2.3 eV for holes and 0.1 for electrons, against a measured 1.2 and 2.8 (Supardan and colleagues, 2019)."], "why_null": "On GaN, this method put the conduction edge about 3 eV too low for MgO, and 1.5 eV too high for an oxide of Al and Ti, so it gives no barrier for electrons for insulators like those.", "quench_ps": 13.8, "partly_crystallised": false, "strongest_bragg_peak_of_the_cations": 0.372, "barriers_ev": {"electrons": null, "holes": 2.343}, "r2scan_gap_at_one_k_point_ev": 1.479, "largest_force_left_ev_angstrom": 0.105, "structure_from_learned_potential": {"lattice_angstrom": [[9.228, 5.328, 0.0], [-9.228, 5.328, 0.0], [0.0, 0.0, 45.455]], "sites_fractional": [["Si", 0.0017, 0.5037, 0.6041], ["Si", 0.1674, 0.835, 0.6027], ["Si", 0.0004, 0.0027, 0.6038], ["Si", 0.1672, 0.3343, 0.6046], ["Si", 0.3352, 0.6702, 0.6023], ["Si", 0.3359, 0.1699, 0.6032], ["Si", 0.5008, 0.5035, 0.6044], ["Si", 0.6684, 0.8362, 0.603], ["Si", 0.4998, 0.0035, 0.6015], ["Si", 0.6669, 0.3362, 0.6033], ["Si", 0.8374, 0.6699, 0.6033], ["Si", 0.8356, 0.1704, 0.6035], ["C", 0.1674, 0.6682, 0.5891], ["C", 0.3328, 0.0021, 0.5889], ["C", 0.1682, 0.1685, 0.5897], ["C", 0.3342, 0.5018, 0.59], ["C", 0.5019, 0.8366, 0.5887], ["C", 0.5016, 0.3374, 0.5894], ["C", 0.6687, 0.6685, 0.5899], ["C", 0.834, 0.0031, 0.5891], ["C", 0.6682, 0.1702, 0.5893], ["C", 0.8344, 0.5019, 0.5896], ["C", 0.0016, 0.8358, 0.5894], ["C", 0.0019, 0.3369, 0.5901], ["Si", 0.1665, 0.6665, 0.5476], ["Si", 0.3327, 0.0003, 0.5474], ["Si", 0.1668, 0.1669, 0.548], ["Si", 0.3333, 0.4998, 0.548], ["Si", 0.5005, 0.8339, 0.5473], ["Si", 0.5003, 0.3343, 0.5478], ["Si", 0.667, 0.6668, 0.5479], ["Si", 0.8335, 0.0007, 0.5477], ["Si", 0.6672, 0.1674, 0.5476], ["Si", 0.8334, 0.5002, 0.5478], ["Si", 0.0002, 0.8338, 0.5477], ["Si", 0.0005, 0.334, 0.5481], ["C", 0.1667, 0.5, 0.5338], ["C", 0.3333, 0.8333, 0.5338], ["C", 0.1667, 1.0, 0.5338], ["C", 0.3333, 0.3333, 0.5338], ["C", 0.5, 0.6667, 0.5338], ["C", 0.5, 0.1667, 0.5338], ["C", 0.6667, 0.5, 0.5338], ["C", 0.8333, 0.8333, 0.5338], ["C", 0.6667, 1.0, 0.5338], ["C", 0.8333, 0.3333, 0.5338], ["C", 0.0, 0.6667, 0.5338], ["C", 0.0, 0.1667, 0.5338], ["Si", 0.1667, 0.5, 0.4921], ["Si", 0.3333, 0.8333, 0.4921], ["Si", 0.1667, 1.0, 0.4921], ["Si", 0.3333, 0.3333, 0.4921], ["Si", 0.5, 0.6667, 0.4921], ["Si", 0.5, 0.1667, 0.4921], ["Si", 0.6667, 0.5, 0.4921], ["Si", 0.8333, 0.8333, 0.4921], ["Si", 0.6667, 1.0, 0.4921], ["Si", 0.8333, 0.3333, 0.4921], ["Si", 0.0, 0.6667, 0.4921], ["Si", 0.0, 0.1667, 0.4921], ["C", 0.1667, 0.6667, 0.4782], ["C", 0.3333, 0.0, 0.4782], ["C", 0.1667, 0.1667, 0.4782], ["C", 0.3333, 0.5, 0.4782], ["C", 0.5, 0.8333, 0.4782], ["C", 0.5, 0.3333, 0.4782], ["C", 0.6667, 0.6667, 0.4782], ["C", 0.8333, 0.0, 0.4782], ["C", 0.6667, 0.1667, 0.4782], ["C", 0.8333, 0.5, 0.4782], ["C", 0.0, 0.8333, 0.4782], ["C", 0.0, 0.3333, 0.4782], ["Si", 0.1667, 0.6667, 0.4367], ["Si", 0.3333, 0.0, 0.4367], ["Si", 0.1667, 0.1667, 0.4367], ["Si", 0.3333, 0.5, 0.4367], ["Si", 0.5, 0.8333, 0.4367], ["Si", 0.5, 0.3333, 0.4367], ["Si", 0.6667, 0.6667, 0.4367], ["Si", 0.8333, 0.0, 0.4367], ["Si", 0.6667, 0.1667, 0.4367], ["Si", 0.8333, 0.5, 0.4367], ["Si", 0.0, 0.8333, 0.4367], ["Si", 0.0, 0.3333, 0.4367], ["C", 1.0, 0.5, 0.423], ["C", 0.1667, 0.8333, 0.423], ["C", 0.0, 0.0, 0.423], ["C", 0.1667, 0.3333, 0.423], ["C", 0.3333, 0.6667, 0.423], ["C", 0.3333, 0.1667, 0.423], ["C", 0.5, 0.5, 0.423], ["C", 0.6667, 0.8333, 0.423], ["C", 0.5, 1.0, 0.423], ["C", 0.6667, 0.3333, 0.423], ["C", 0.8333, 0.6667, 0.423], ["C", 0.8333, 0.1667, 0.423], ["Si", 1.0, 0.5, 0.3813], ["Si", 0.1667, 0.8333, 0.3813], ["Si", 0.0, 0.0, 0.3813], ["Si", 0.1667, 0.3333, 0.3813], ["Si", 0.3333, 0.6667, 0.3813], ["Si", 0.3333, 0.1667, 0.3813], ["Si", 0.5, 0.5, 0.3813], ["Si", 0.6667, 0.8333, 0.3813], ["Si", 0.5, 1.0, 0.3813], ["Si", 0.6667, 0.3333, 0.3813], ["Si", 0.8333, 0.6667, 0.3813], ["Si", 0.8333, 0.1667, 0.3813], ["C", 0.1667, 0.6667, 0.3674], ["C", 0.3333, 0.0, 0.3674], ["C", 0.1667, 0.1667, 0.3674], ["C", 0.3333, 0.5, 0.3674], ["C", 0.5, 0.8333, 0.3674], ["C", 0.5, 0.3333, 0.3674], ["C", 0.6667, 0.6667, 0.3674], ["C", 0.8333, 0.0, 0.3674], ["C", 0.6667, 0.1667, 0.3674], ["C", 0.8333, 0.5, 0.3674], ["C", 0.0, 0.8333, 0.3674], ["C", 0.0, 0.3333, 0.3674], ["H", 0.1667, 0.6667, 0.3439], ["H", 0.3333, 0.0, 0.3439], ["H", 0.1667, 0.1667, 0.3439], ["H", 0.3333, 0.5, 0.3439], ["H", 0.5, 0.8333, 0.3439], ["H", 0.5, 0.3333, 0.3439], ["H", 0.6667, 0.6667, 0.3439], ["H", 0.8333, 0.0, 0.3439], ["H", 0.6667, 0.1667, 0.3439], ["H", 0.8333, 0.5, 0.3439], ["H", 0.0, 0.8333, 0.3439], ["H", 0.0, 0.3333, 0.3439], ["Si", 0.9949, 0.4962, 0.998], ["Si", 0.1684, 0.8355, 0.9985], ["Si", 0.9999, 0.0006, 0.0002], ["Si", 0.1645, 0.3331, 0.0004], ["Si", 0.3318, 0.6654, 0.0082], ["Si", 0.3351, 0.1689, 0.9997], ["Si", 0.4998, 0.5016, 0.9996], ["Si", 0.6673, 0.8357, 0.9994], ["Si", 0.4953, 0.0011, 0.9989], ["Si", 0.6638, 0.3328, 0.9995], ["Si", 0.8315, 0.6666, 0.0], ["Si", 0.8343, 0.1664, 0.9985], ["C", 0.1642, 0.6658, 0.0128], ["C", 0.3322, 0.0005, 0.0136], ["C", 0.1673, 0.1673, 0.014], ["C", 0.3328, 0.4992, 0.0145], ["C", 0.4989, 0.835, 0.0134], ["C", 0.4998, 0.3357, 0.014], ["C", 0.6648, 0.6682, 0.0137], ["C", 0.8326, 0.0009, 0.0137], ["C", 0.6656, 0.1647, 0.0127], ["C", 0.8313, 0.4994, 0.0135], ["C", 0.0013, 0.8332, 0.0135], ["C", 0.9977, 0.3323, 0.0136], ["Si", 0.1651, 0.6664, 0.0558], ["Si", 0.333, 0.0006, 0.0552], ["Si", 0.1666, 0.1663, 0.0553], ["Si", 0.3334, 0.499, 0.0564], ["Si", 0.5008, 0.8347, 0.056], ["Si", 0.5004, 0.3339, 0.0553], ["Si", 0.6669, 0.6668, 0.0552], ["Si", 0.8335, 0.0005, 0.0551], ["Si", 0.6668, 0.1666, 0.0548], ["Si", 0.8325, 0.4994, 0.0549], ["Si", 0.0005, 0.8336, 0.055], ["Si", 0.9986, 0.3324, 0.055], ["C", 0.1667, 0.5, 0.0691], ["C", 0.3333, 0.8333, 0.0691], ["C", 0.1667, 1.0, 0.0691], ["C", 0.3333, 0.3333, 0.0691], ["C", 0.5, 0.6667, 0.0691], ["C", 0.5, 0.1667, 0.0691], ["C", 0.6667, 0.5, 0.0691], ["C", 0.8333, 0.8333, 0.0691], ["C", 0.6667, 1.0, 0.0691], ["C", 0.8333, 0.3333, 0.0691], ["C", 0.0, 0.6667, 0.0691], ["C", 0.0, 0.1667, 0.0691], ["Si", 0.1667, 0.5, 0.1108], ["Si", 0.3333, 0.8333, 0.1108], ["Si", 0.1667, 1.0, 0.1108], ["Si", 0.3333, 0.3333, 0.1108], ["Si", 0.5, 0.6667, 0.1108], ["Si", 0.5, 0.1667, 0.1108], ["Si", 0.6667, 0.5, 0.1108], ["Si", 0.8333, 0.8333, 0.1108], ["Si", 0.6667, 1.0, 0.1108], ["Si", 0.8333, 0.3333, 0.1108], ["Si", 0.0, 0.6667, 0.1108], ["Si", 0.0, 0.1667, 0.1108], ["C", 0.1667, 0.6667, 0.1247], ["C", 0.3333, 0.0, 0.1247], ["C", 0.1667, 0.1667, 0.1247], ["C", 0.3333, 0.5, 0.1247], ["C", 0.5, 0.8333, 0.1247], ["C", 0.5, 0.3333, 0.1247], ["C", 0.6667, 0.6667, 0.1247], ["C", 0.8333, 0.0, 0.1247], ["C", 0.6667, 0.1667, 0.1247], ["C", 0.8333, 0.5, 0.1247], ["C", 0.0, 0.8333, 0.1247], ["C", 0.0, 0.3333, 0.1247], ["Si", 0.1667, 0.6667, 0.1662], ["Si", 0.3333, 0.0, 0.1662], ["Si", 0.1667, 0.1667, 0.1662], ["Si", 0.3333, 0.5, 0.1662], ["Si", 0.5, 0.8333, 0.1662], ["Si", 0.5, 0.3333, 0.1662], ["Si", 0.6667, 0.6667, 0.1662], ["Si", 0.8333, 0.0, 0.1662], ["Si", 0.6667, 0.1667, 0.1662], ["Si", 0.8333, 0.5, 0.1662], ["Si", 0.0, 0.8333, 0.1662], ["Si", 0.0, 0.3333, 0.1662], ["C", 1.0, 0.5, 0.1799], ["C", 0.1667, 0.8333, 0.1799], ["C", 0.0, 0.0, 0.1799], ["C", 0.1667, 0.3333, 0.1799], ["C", 0.3333, 0.6667, 0.1799], ["C", 0.3333, 0.1667, 0.1799], ["C", 0.5, 0.5, 0.1799], ["C", 0.6667, 0.8333, 0.1799], ["C", 0.5, 1.0, 0.1799], ["C", 0.6667, 0.3333, 0.1799], ["C", 0.8333, 0.6667, 0.1799], ["C", 0.8333, 0.1667, 0.1799], ["Si", 1.0, 0.5, 0.2216], ["Si", 0.1667, 0.8333, 0.2216], ["Si", 0.0, 0.0, 0.2216], ["Si", 0.1667, 0.3333, 0.2216], ["Si", 0.3333, 0.6667, 0.2216], ["Si", 0.3333, 0.1667, 0.2216], ["Si", 0.5, 0.5, 0.2216], ["Si", 0.6667, 0.8333, 0.2216], ["Si", 0.5, 1.0, 0.2216], ["Si", 0.6667, 0.3333, 0.2216], ["Si", 0.8333, 0.6667, 0.2216], ["Si", 0.8333, 0.1667, 0.2216], ["C", 0.1667, 0.6667, 0.2354], ["C", 0.3333, 0.0, 0.2354], ["C", 0.1667, 0.1667, 0.2354], ["C", 0.3333, 0.5, 0.2354], ["C", 0.5, 0.8333, 0.2354], ["C", 0.5, 0.3333, 0.2354], ["C", 0.6667, 0.6667, 0.2354], ["C", 0.8333, 0.0, 0.2354], ["C", 0.6667, 0.1667, 0.2354], ["C", 0.8333, 0.5, 0.2354], ["C", 0.0, 0.8333, 0.2354], ["C", 0.0, 0.3333, 0.2354], ["H", 0.1667, 0.6667, 0.259], ["H", 0.3333, 0.0, 0.259], ["H", 0.1667, 0.1667, 0.259], ["H", 0.3333, 0.5, 0.259], ["H", 0.5, 0.8333, 0.259], ["H", 0.5, 0.3333, 0.259], ["H", 0.6667, 0.6667, 0.259], ["H", 0.8333, 0.0, 0.259], ["H", 0.6667, 0.1667, 0.259], ["H", 0.8333, 0.5, 0.259], ["H", 0.0, 0.8333, 0.259], ["H", 0.0, 0.3333, 0.259], ["Ti", 0.6921, 0.5317, 0.7835], ["Mg", 0.314, 0.6885, 0.8699], ["Mg", 0.6403, 0.7892, 0.8219], ["O", 0.3532, 0.1799, 0.9641], ["O", 0.5543, 0.195, 0.8509], ["Mg", 0.5077, 0.6787, 0.6666], ["Ti", 0.1749, 0.0004, 0.7004], ["O", 0.8844, 0.4421, 0.9044], ["Mg", 0.6596, 0.6716, 0.9455], ["O", 0.4618, 0.7513, 0.7986], ["O", 0.6242, 0.3397, 0.7906], ["O", 0.4658, 0.004, 0.7949], ["O", 0.596, 0.5864, 0.8108], ["O", 0.169, 0.7897, 0.7904], ["Ti", 0.8169, 0.6974, 0.8756], ["O", 0.8276, 0.6788, 0.9646], ["O", 0.3479, 0.6881, 0.6384], ["O", 0.6672, 0.8351, 0.6392], ["O", 0.501, 0.3431, 0.6874], ["O", 0.568, 0.5365, 0.7548], ["O", 0.1713, 0.834, 0.9627], ["Ti", 0.1111, 0.3765, 0.7781], ["O", 0.6752, 0.5145, 0.8697], ["O", 0.0965, 0.6188, 0.7374], ["O", 0.4945, 0.006, 0.6378], ["O", 0.4898, 0.6731, 0.8612], ["O", 0.5, 0.5072, 0.6408], ["O", 0.4914, 0.5076, 0.9639], ["O", 0.7846, 0.8115, 0.8525], ["Ti", 0.2805, 0.6438, 0.7226], ["O", 0.6959, 0.0037, 0.8632], ["Mg", 0.6742, 0.0075, 0.6612], ["Ti", 0.9264, 0.0422, 0.7805], ["O", 0.8454, 0.6736, 0.6399], ["Ti", 0.5033, 0.1924, 0.6676], ["O", 0.8542, 0.6476, 0.7548], ["Mg", 0.5152, 0.5084, 0.7142], ["Mg", 0.2106, 0.9859, 0.7795], ["O", 0.0131, 0.4703, 0.788], ["Mg", 0.5736, 0.9302, 0.771], ["O", 0.0214, 0.2243, 0.8131], ["Mg", 0.0025, 0.8394, 0.9465], ["O", 0.4788, 0.3225, 0.9138], ["O", 0.8739, 0.5836, 0.8061], ["Mg", 0.4347, 0.5657, 0.7802], ["O", 0.5191, 0.8685, 0.9081], ["Mg", 0.8275, 0.1463, 0.8338], ["O", 0.1941, 0.9976, 0.7382], ["O", 0.6585, 0.8408, 0.9638], ["O", 0.2569, 0.5156, 0.7552], ["Mg", 0.0303, 0.1717, 0.9423], ["O", 0.8253, 0.9907, 0.6885], ["O", 0.1709, 0.8248, 0.639], ["Mg", 0.72, 0.3502, 0.8753], ["Mg", 0.8455, 0.3346, 0.6687], ["Mg", 0.5194, 0.0311, 0.8787], ["O", 0.0641, 0.0208, 0.7994], ["Mg", 0.8252, 0.3378, 0.9411], ["O", 0.8383, 0.1638, 0.9612], ["Mg", 0.3301, 0.336, 0.9413], ["O", 0.6561, 0.3191, 0.9638], ["O", 0.1705, 0.1589, 0.6895], ["O", 0.6779, 0.6668, 0.691], ["O", 0.6412, 0.1632, 0.6842], ["O", 0.9866, 0.4901, 0.9632], ["Mg", 0.0074, 0.1655, 0.6649], ["Mg", 0.6502, 0.0025, 0.9406], ["Mg", 0.3231, 0.862, 0.9312], ["O", 0.6639, 0.3372, 0.64], ["O", 0.1664, 0.326, 0.6403], ["Mg", 0.8375, 0.8397, 0.6633], ["O", 0.1871, 0.6144, 0.8336], ["Ti", 0.9765, 0.5237, 0.8289], ["O", 0.6523, 0.1772, 0.9148], ["O", 0.356, 0.0121, 0.6876], ["O", 0.172, 0.2059, 0.914], ["Ti", 0.4985, 0.1914, 0.9337], ["O", 0.8576, 0.5196, 0.6857], ["O", 0.7525, 0.9831, 0.8004], ["O", 0.4935, 0.854, 0.6822], ["O", 0.3651, 0.0384, 0.908], ["O", 0.4116, 0.8108, 0.7388], ["O", 0.9697, 0.6415, 0.861], ["Ti", 0.3373, 0.8304, 0.6616], ["O", 0.3556, 0.1817, 0.6391], ["Ti", 0.3253, 0.7962, 0.8138], ["O", 0.8621, 0.3468, 0.8437], ["Ti", 0.8591, 0.1092, 0.7208], ["O", 0.9629, 0.7536, 0.9083], ["Mg", 0.3008, 0.18, 0.8897], ["O", 0.306, 0.2906, 0.8531], ["O", 0.9979, 0.0008, 0.9645], ["Mg", 0.8328, 0.7627, 0.7227], ["Ti", 0.0066, 0.6622, 0.6689], ["O", 0.942, 0.2658, 0.6975], ["O", 0.7167, 0.7514, 0.9062], ["O", 0.8367, 0.1744, 0.6397], ["O", 0.2791, 0.3858, 0.7983], ["Mg", 0.6788, 0.5142, 0.6643], ["Mg", 0.3214, 0.3263, 0.6638], ["O", 0.9964, 0.8237, 0.6907], ["Ti", 0.0216, 0.6242, 0.8992], ["O", 0.1908, 0.7016, 0.6867], ["Mg", 0.514, 0.9945, 0.7132], ["O", 0.1734, 0.3372, 0.9653], ["O", 0.3686, 0.558, 0.7], ["Ti", 0.2038, 0.221, 0.8194], ["O", 0.3803, 0.8765, 0.8491], ["O", 0.9898, 0.0006, 0.6392], ["O", 0.8693, 0.9395, 0.7467], ["O", 0.9953, 0.5112, 0.6403], ["O", 0.6872, 0.0629, 0.7383], ["O", 0.4856, 0.9934, 0.9627], ["Mg", 0.4971, 0.4898, 0.8499], ["O", 0.9989, 0.2134, 0.7558], ["Ti", 0.5084, 0.1771, 0.8119], ["Ti", 0.0142, 0.6379, 0.7687], ["Ti", 0.6304, 0.8293, 0.8825], ["O", 0.3304, 0.1546, 0.8056], ["O", 0.2117, 0.6862, 0.9054]]}, "structure_after_r2scan": {"lattice_angstrom": [[9.228, 5.328, 0.0], [-9.228, 5.328, 0.0], [0.0, 0.0, 45.455]], "sites_fractional": [["Si", 0.0011, 0.5012, 0.6037], ["Si", 0.1671, 0.8327, 0.6025], ["Si", 1.0, 0.0004, 0.6036], ["Si", 0.1668, 0.3322, 0.6044], ["Si", 0.3349, 0.6683, 0.6019], ["Si", 0.3353, 0.1675, 0.6028], ["Si", 0.5002, 0.5013, 0.6039], ["Si", 0.6683, 0.834, 0.6028], ["Si", 0.4992, 0.001, 0.6014], ["Si", 0.6664, 0.3337, 0.6029], ["Si", 0.837, 0.6678, 0.6031], ["Si", 0.835, 0.1681, 0.6032], ["C", 0.167, 0.6663, 0.589], ["C", 0.3324, 0.0, 0.5888], ["C", 0.1678, 0.1667, 0.5896], ["C", 0.3336, 0.5001, 0.5899], ["C", 0.5018, 0.8348, 0.5886], ["C", 0.5012, 0.3354, 0.5893], ["C", 0.6684, 0.6667, 0.5898], ["C", 0.8337, 0.0012, 0.589], ["C", 0.6676, 0.168, 0.5893], ["C", 0.8339, 0.5, 0.5895], ["C", 0.0014, 0.834, 0.5894], ["C", 0.0015, 0.3348, 0.59], ["Si", 0.1664, 0.6661, 0.5475], ["Si", 0.3326, 0.9999, 0.5474], ["Si", 0.1667, 0.1665, 0.548], ["Si", 0.3331, 0.4996, 0.548], ["Si", 0.5006, 0.8337, 0.5473], ["Si", 0.5002, 0.334, 0.5477], ["Si", 0.667, 0.6664, 0.5479], ["Si", 0.8333, 0.0003, 0.5477], ["Si", 0.667, 0.1669, 0.5476], ["Si", 0.8332, 0.4998, 0.5478], ["Si", 0.0002, 0.8335, 0.5477], ["Si", 0.0004, 0.3336, 0.5481], ["C", 0.1667, 0.5, 0.5338], ["C", 0.3333, 0.8333, 0.5338], ["C", 0.1667, 1.0, 0.5338], ["C", 0.3333, 0.3333, 0.5338], ["C", 0.5, 0.6667, 0.5338], ["C", 0.5, 0.1667, 0.5338], ["C", 0.6667, 0.5, 0.5338], ["C", 0.8333, 0.8333, 0.5338], ["C", 0.6667, 1.0, 0.5338], ["C", 0.8333, 0.3333, 0.5338], ["C", 0.0, 0.6667, 0.5338], ["C", 0.0, 0.1667, 0.5338], ["Si", 0.1667, 0.5, 0.4921], ["Si", 0.3333, 0.8333, 0.4921], ["Si", 0.1667, 1.0, 0.4921], ["Si", 0.3333, 0.3333, 0.4921], ["Si", 0.5, 0.6667, 0.4921], ["Si", 0.5, 0.1667, 0.4921], ["Si", 0.6667, 0.5, 0.4921], ["Si", 0.8333, 0.8333, 0.4921], ["Si", 0.6667, 1.0, 0.4921], ["Si", 0.8333, 0.3333, 0.4921], ["Si", 0.0, 0.6667, 0.4921], ["Si", 0.0, 0.1667, 0.4921], ["C", 0.1667, 0.6667, 0.4782], ["C", 0.3333, 0.0, 0.4782], ["C", 0.1667, 0.1667, 0.4782], ["C", 0.3333, 0.5, 0.4782], ["C", 0.5, 0.8333, 0.4782], ["C", 0.5, 0.3333, 0.4782], ["C", 0.6667, 0.6667, 0.4782], ["C", 0.8333, 0.0, 0.4782], ["C", 0.6667, 0.1667, 0.4782], ["C", 0.8333, 0.5, 0.4782], ["C", 0.0, 0.8333, 0.4782], ["C", 0.0, 0.3333, 0.4782], ["Si", 0.1667, 0.6667, 0.4367], ["Si", 0.3333, 0.0, 0.4367], ["Si", 0.1667, 0.1667, 0.4367], ["Si", 0.3333, 0.5, 0.4367], ["Si", 0.5, 0.8333, 0.4367], ["Si", 0.5, 0.3333, 0.4367], ["Si", 0.6667, 0.6667, 0.4367], ["Si", 0.8333, 0.0, 0.4367], ["Si", 0.6667, 0.1667, 0.4367], ["Si", 0.8333, 0.5, 0.4367], ["Si", 0.0, 0.8333, 0.4367], ["Si", 0.0, 0.3333, 0.4367], ["C", 1.0, 0.5, 0.423], ["C", 0.1667, 0.8333, 0.423], ["C", 0.0, 0.0, 0.423], ["C", 0.1667, 0.3333, 0.423], ["C", 0.3333, 0.6667, 0.423], ["C", 0.3333, 0.1667, 0.423], ["C", 0.5, 0.5, 0.423], ["C", 0.6667, 0.8333, 0.423], ["C", 0.5, 1.0, 0.423], ["C", 0.6667, 0.3333, 0.423], ["C", 0.8333, 0.6667, 0.423], ["C", 0.8333, 0.1667, 0.423], ["Si", 1.0, 0.5, 0.3813], ["Si", 0.1667, 0.8333, 0.3813], ["Si", 0.0, 0.0, 0.3813], ["Si", 0.1667, 0.3333, 0.3813], ["Si", 0.3333, 0.6667, 0.3813], ["Si", 0.3333, 0.1667, 0.3813], ["Si", 0.5, 0.5, 0.3813], ["Si", 0.6667, 0.8333, 0.3813], ["Si", 0.5, 1.0, 0.3813], ["Si", 0.6667, 0.3333, 0.3813], ["Si", 0.8333, 0.6667, 0.3813], ["Si", 0.8333, 0.1667, 0.3813], ["C", 0.1667, 0.6667, 0.3674], ["C", 0.3333, 0.0, 0.3674], ["C", 0.1667, 0.1667, 0.3674], ["C", 0.3333, 0.5, 0.3674], ["C", 0.5, 0.8333, 0.3674], ["C", 0.5, 0.3333, 0.3674], ["C", 0.6667, 0.6667, 0.3674], ["C", 0.8333, 0.0, 0.3674], ["C", 0.6667, 0.1667, 0.3674], ["C", 0.8333, 0.5, 0.3674], ["C", 0.0, 0.8333, 0.3674], ["C", 0.0, 0.3333, 0.3674], ["H", 0.1667, 0.6667, 0.3439], ["H", 0.3333, 0.0, 0.3439], ["H", 0.1667, 0.1667, 0.3439], ["H", 0.3333, 0.5, 0.3439], ["H", 0.5, 0.8333, 0.3439], ["H", 0.5, 0.3333, 0.3439], ["H", 0.6667, 0.6667, 0.3439], ["H", 0.8333, 0.0, 0.3439], ["H", 0.6667, 0.1667, 0.3439], ["H", 0.8333, 0.5, 0.3439], ["H", 0.0, 0.8333, 0.3439], ["H", 0.0, 0.3333, 0.3439], ["Si", 0.9954, 0.496, 0.9979], ["Si", 0.1683, 0.8339, 0.9988], ["Si", 0.9994, 0.9989, 1.0], ["Si", 0.1642, 0.3321, 0.0003], ["Si", 0.3316, 0.6646, 0.0078], ["Si", 0.3345, 0.1671, 0.9996], ["Si", 0.4989, 0.4999, 0.9995], ["Si", 0.6668, 0.8343, 0.9995], ["Si", 0.4951, 0.9995, 0.9989], ["Si", 0.6635, 0.3315, 0.9992], ["Si", 0.8309, 0.6649, 1.0], ["Si", 0.8341, 0.1652, 0.9986], ["C", 0.1641, 0.6648, 0.013], ["C", 0.3321, 0.9995, 0.0136], ["C", 0.1669, 0.1659, 0.0137], ["C", 0.3322, 0.4984, 0.0143], ["C", 0.4989, 0.8341, 0.0134], ["C", 0.4994, 0.3341, 0.0137], ["C", 0.6645, 0.6668, 0.0136], ["C", 0.8326, 0.9998, 0.0135], ["C", 0.6655, 0.1639, 0.0126], ["C", 0.8309, 0.4982, 0.0133], ["C", 0.0007, 0.8319, 0.0133], ["C", 0.9978, 0.3318, 0.0134], ["Si", 0.1652, 0.6661, 0.0557], ["Si", 0.333, 0.0004, 0.0551], ["Si", 0.1664, 0.166, 0.0551], ["Si", 0.3332, 0.499, 0.0563], ["Si", 0.5004, 0.8342, 0.056], ["Si", 0.5005, 0.3338, 0.0551], ["Si", 0.6666, 0.6665, 0.0551], ["Si", 0.8336, 0.0002, 0.055], ["Si", 0.6666, 0.1663, 0.0547], ["Si", 0.8323, 0.499, 0.0548], ["Si", 0.0005, 0.8335, 0.0549], ["Si", 0.9985, 0.3322, 0.0549], ["C", 0.1667, 0.5, 0.0691], ["C", 0.3333, 0.8333, 0.0691], ["C", 0.1667, 1.0, 0.0691], ["C", 0.3333, 0.3333, 0.0691], ["C", 0.5, 0.6667, 0.0691], ["C", 0.5, 0.1667, 0.0691], ["C", 0.6667, 0.5, 0.0691], ["C", 0.8333, 0.8333, 0.0691], ["C", 0.6667, 1.0, 0.0691], ["C", 0.8333, 0.3333, 0.0691], ["C", 0.0, 0.6667, 0.0691], ["C", 0.0, 0.1667, 0.0691], ["Si", 0.1667, 0.5, 0.1108], ["Si", 0.3333, 0.8333, 0.1108], ["Si", 0.1667, 1.0, 0.1108], ["Si", 0.3333, 0.3333, 0.1108], ["Si", 0.5, 0.6667, 0.1108], ["Si", 0.5, 0.1667, 0.1108], ["Si", 0.6667, 0.5, 0.1108], ["Si", 0.8333, 0.8333, 0.1108], ["Si", 0.6667, 1.0, 0.1108], ["Si", 0.8333, 0.3333, 0.1108], ["Si", 0.0, 0.6667, 0.1108], ["Si", 0.0, 0.1667, 0.1108], ["C", 0.1667, 0.6667, 0.1247], ["C", 0.3333, 0.0, 0.1247], ["C", 0.1667, 0.1667, 0.1247], ["C", 0.3333, 0.5, 0.1247], ["C", 0.5, 0.8333, 0.1247], ["C", 0.5, 0.3333, 0.1247], ["C", 0.6667, 0.6667, 0.1247], ["C", 0.8333, 0.0, 0.1247], ["C", 0.6667, 0.1667, 0.1247], ["C", 0.8333, 0.5, 0.1247], ["C", 0.0, 0.8333, 0.1247], ["C", 0.0, 0.3333, 0.1247], ["Si", 0.1667, 0.6667, 0.1662], ["Si", 0.3333, 0.0, 0.1662], ["Si", 0.1667, 0.1667, 0.1662], ["Si", 0.3333, 0.5, 0.1662], ["Si", 0.5, 0.8333, 0.1662], ["Si", 0.5, 0.3333, 0.1662], ["Si", 0.6667, 0.6667, 0.1662], ["Si", 0.8333, 0.0, 0.1662], ["Si", 0.6667, 0.1667, 0.1662], ["Si", 0.8333, 0.5, 0.1662], ["Si", 0.0, 0.8333, 0.1662], ["Si", 0.0, 0.3333, 0.1662], ["C", 1.0, 0.5, 0.1799], ["C", 0.1667, 0.8333, 0.1799], ["C", 0.0, 0.0, 0.1799], ["C", 0.1667, 0.3333, 0.1799], ["C", 0.3333, 0.6667, 0.1799], ["C", 0.3333, 0.1667, 0.1799], ["C", 0.5, 0.5, 0.1799], ["C", 0.6667, 0.8333, 0.1799], ["C", 0.5, 1.0, 0.1799], ["C", 0.6667, 0.3333, 0.1799], ["C", 0.8333, 0.6667, 0.1799], ["C", 0.8333, 0.1667, 0.1799], ["Si", 1.0, 0.5, 0.2216], ["Si", 0.1667, 0.8333, 0.2216], ["Si", 0.0, 0.0, 0.2216], ["Si", 0.1667, 0.3333, 0.2216], ["Si", 0.3333, 0.6667, 0.2216], ["Si", 0.3333, 0.1667, 0.2216], ["Si", 0.5, 0.5, 0.2216], ["Si", 0.6667, 0.8333, 0.2216], ["Si", 0.5, 1.0, 0.2216], ["Si", 0.6667, 0.3333, 0.2216], ["Si", 0.8333, 0.6667, 0.2216], ["Si", 0.8333, 0.1667, 0.2216], ["C", 0.1667, 0.6667, 0.2354], ["C", 0.3333, 0.0, 0.2354], ["C", 0.1667, 0.1667, 0.2354], ["C", 0.3333, 0.5, 0.2354], ["C", 0.5, 0.8333, 0.2354], ["C", 0.5, 0.3333, 0.2354], ["C", 0.6667, 0.6667, 0.2354], ["C", 0.8333, 0.0, 0.2354], ["C", 0.6667, 0.1667, 0.2354], ["C", 0.8333, 0.5, 0.2354], ["C", 0.0, 0.8333, 0.2354], ["C", 0.0, 0.3333, 0.2354], ["H", 0.1667, 0.6667, 0.259], ["H", 0.3333, 0.0, 0.259], ["H", 0.1667, 0.1667, 0.259], ["H", 0.3333, 0.5, 0.259], ["H", 0.5, 0.8333, 0.259], ["H", 0.5, 0.3333, 0.259], ["H", 0.6667, 0.6667, 0.259], ["H", 0.8333, 0.0, 0.259], ["H", 0.6667, 0.1667, 0.259], ["H", 0.8333, 0.5, 0.259], ["H", 0.0, 0.8333, 0.259], ["H", 0.0, 0.3333, 0.259], ["Ti", 0.6962, 0.5191, 0.7835], ["Mg", 0.32, 0.68, 0.8702], ["Mg", 0.6458, 0.7781, 0.8221], ["O", 0.3518, 0.1758, 0.9638], ["O", 0.5633, 0.1841, 0.8502], ["Mg", 0.5085, 0.674, 0.6661], ["Ti", 0.1734, 0.9947, 0.7003], ["O", 0.8933, 0.4307, 0.9042], ["Mg", 0.6588, 0.6685, 0.9459], ["O", 0.467, 0.7384, 0.7982], ["O", 0.6248, 0.3254, 0.7895], ["O", 0.4706, 0.9916, 0.7943], ["O", 0.6001, 0.5737, 0.8108], ["O", 0.1747, 0.7775, 0.7901], ["Ti", 0.8219, 0.6861, 0.8764], ["O", 0.8265, 0.6752, 0.9644], ["O", 0.3475, 0.6854, 0.6382], ["O", 0.6674, 0.8317, 0.639], ["O", 0.4994, 0.3359, 0.6869], ["O", 0.5759, 0.5301, 0.7544], ["O", 0.1709, 0.8308, 0.9628], ["Ti", 0.1161, 0.363, 0.7777], ["O", 0.6829, 0.5028, 0.8701], ["O", 0.098, 0.6034, 0.7375], ["O", 0.4928, 0.0017, 0.6377], ["O", 0.4964, 0.6643, 0.8615], ["O", 0.4996, 0.5035, 0.6405], ["O", 0.49, 0.5043, 0.9637], ["O", 0.7914, 0.7989, 0.8525], ["Ti", 0.2822, 0.6336, 0.722], ["O", 0.7035, 0.9938, 0.8629], ["Mg", 0.6724, 0.0021, 0.661], ["Ti", 0.9286, 0.0283, 0.7794], ["O", 0.8449, 0.6691, 0.6397], ["Ti", 0.5013, 0.1852, 0.6669], ["O", 0.8586, 0.6338, 0.7552], ["Mg", 0.5166, 0.5002, 0.7139], ["Mg", 0.2132, 0.9732, 0.7793], ["O", 0.0205, 0.4585, 0.7883], ["Mg", 0.5781, 0.918, 0.7705], ["O", 0.0289, 0.2154, 0.813], ["Mg", 0.0013, 0.8335, 0.9466], ["O", 0.4749, 0.3161, 0.9135], ["O", 0.8773, 0.5677, 0.8064], ["Mg", 0.4392, 0.5522, 0.78], ["O", 0.526, 0.8631, 0.9078], ["Mg", 0.8365, 0.1358, 0.8338], ["O", 0.1944, 0.9916, 0.7382], ["O", 0.658, 0.838, 0.9637], ["O", 0.2619, 0.5035, 0.7548], ["Mg", 0.0296, 0.1694, 0.9425], ["O", 0.8248, 0.9858, 0.6881], ["O", 0.1711, 0.8205, 0.6389], ["Mg", 0.7274, 0.3361, 0.8757], ["Mg", 0.8412, 0.3277, 0.6683], ["Mg", 0.5226, 0.0215, 0.8788], ["O", 0.0669, 0.0086, 0.7986], ["Mg", 0.8266, 0.3349, 0.9417], ["O", 0.8375, 0.1619, 0.9613], ["Mg", 0.3286, 0.3317, 0.9414], ["O", 0.6562, 0.3167, 0.9633], ["O", 0.168, 0.1526, 0.6894], ["O", 0.6781, 0.6596, 0.6908], ["O", 0.6394, 0.1562, 0.684], ["O", 0.9879, 0.4909, 0.963], ["Mg", 0.0063, 0.1608, 0.6641], ["Mg", 0.6503, 0.9982, 0.9408], ["Mg", 0.3216, 0.858, 0.932], ["O", 0.6631, 0.3321, 0.6397], ["O", 0.1658, 0.3222, 0.6401], ["Mg", 0.8385, 0.8349, 0.6632], ["O", 0.1944, 0.6031, 0.8336], ["Ti", 0.9836, 0.5128, 0.8295], ["O", 0.6527, 0.174, 0.9141], ["O", 0.3533, 0.0054, 0.6872], ["O", 0.1692, 0.2022, 0.9135], ["Ti", 0.498, 0.1872, 0.9335], ["O", 0.8557, 0.5135, 0.6856], ["O", 0.757, 0.972, 0.8002], ["O", 0.4928, 0.8476, 0.6824], ["O", 0.3658, 0.0326, 0.9079], ["O", 0.4114, 0.7999, 0.7388], ["O", 0.9777, 0.6311, 0.8615], ["Ti", 0.3358, 0.8255, 0.6616], ["O", 0.3542, 0.1769, 0.6389], ["Ti", 0.3313, 0.7843, 0.8135], ["O", 0.8696, 0.3354, 0.8439], ["Ti", 0.8598, 0.1031, 0.7202], ["O", 0.9702, 0.7461, 0.9085], ["Mg", 0.2984, 0.1732, 0.8899], ["O", 0.3119, 0.2826, 0.8525], ["O", 0.998, 0.9977, 0.9641], ["Mg", 0.8337, 0.7465, 0.7226], ["Ti", 0.0054, 0.6544, 0.6682], ["O", 0.9398, 0.2599, 0.6972], ["O", 0.7222, 0.7423, 0.9065], ["O", 0.8353, 0.17, 0.6395], ["O", 0.2846, 0.3662, 0.796], ["Mg", 0.6774, 0.508, 0.6635], ["Mg", 0.3207, 0.3228, 0.6636], ["O", 0.9969, 0.8178, 0.6904], ["Ti", 0.0282, 0.6152, 0.9002], ["O", 0.1894, 0.693, 0.6866], ["Mg", 0.5126, 0.9875, 0.7133], ["O", 0.1729, 0.3343, 0.9651], ["O", 0.3682, 0.5477, 0.6992], ["Ti", 0.2073, 0.2079, 0.819], ["O", 0.3874, 0.866, 0.8488], ["O", 0.9888, 0.9961, 0.6389], ["O", 0.8665, 0.9223, 0.7465], ["O", 0.994, 0.5071, 0.6399], ["O", 0.6874, 0.0541, 0.7379], ["O", 0.486, 0.9908, 0.9625], ["Mg", 0.5053, 0.4797, 0.8505], ["O", 0.9996, 0.2009, 0.7553], ["Ti", 0.5127, 0.1636, 0.8117], ["Ti", 0.0183, 0.6234, 0.769], ["Ti", 0.6378, 0.8218, 0.8826], ["O", 0.3319, 0.1362, 0.8067], ["O", 0.2193, 0.6813, 0.9058]]}, "definitions": "The barrier for holes is the channel's valence edge less the insulator's, and that for electrons is the insulator's conduction edge less the channel's. By our own rule, the glass's valence edge passes over one filled level for every 20 anions, which in oxides usually puts it 0.2 to 0.7 eV under the highest, and with nitrogen can put it further. Its conduction edge passes over up to as many empty levels that are spread over fewer than ten atoms.", "run_times": ["r²SCAN and HSE06 on the channel's crystal (8 atoms): 8 s on 16 vCPUs (Intel Xeon).", "melt, quench and vibrations of the glass with PET-MAD, 6 runs (120 atoms): 4,976 to 8,808 s each on 4 vCPUs (AMD EPYC).", "r²SCAN relaxation of the glass in the DFT code, 6 runs (120 atoms): 245 to 860 s each on 16 vCPUs (AMD EPYC, Intel Xeon).", "levels of the glass in the DFT code, once with HSE06 and twice with dielectric-dependent PBE0, 6 runs (120 atoms): 356 to 1,437 s each on 16 vCPUs (AMD EPYC, Intel Xeon).", "melt and quench of the insulator on the channel with PET-MAD, 10 runs (288 atoms): 766 to 1,817 s each on 16 vCPUs (AMD EPYC, Intel Xeon).", "r²SCAN relaxation of the stack in the DFT code, 10 runs (384 atoms): 194 to 613 s each on 16 vCPUs (AMD EPYC, Intel Xeon)."]}